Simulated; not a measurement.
{"formula": "TiPt", "space_group": "Pnma", "property": "plasma frequency and Fermi velocity", "method": {"name": "r²SCAN", "program": "The DFT code and BoltzTraP2 26.3.1", "known_error": "In our tests on 28 metals, its plasma frequencies missed the measured ones by 13% in the median and were mostly too high, most of all in the magnets Fe and FeSn, at 1.7 and 2.6 times the measured."}, "notes": ["BoltzTraP2 interpolated the bands from 1782 irreducible k-points. The sums over the Fermi surface are at 300 K, without spin–orbit coupling. The plasma frequency is Drude's, unscreened. All electrons are taken to have one mean free path λ, which isn't calculated. Correlations that make electrons heavier are left out."], "structure": {"cell": {"a": 5.718, "b": 4.289, "c": 5.265}, "sites": [["Ti", "4c", 0.1667, 0.25, 0.1397], ["Pt", "4c", 0.0466, 0.25, 0.6647]], "relaxed_in": "r²SCAN", "starting_structure": "a calculated one from the Open Quantum Materials Database"}, "values": {"plasma_frequency_eV": 2.82, "rms_fermi_velocity_1e5_m_per_s": 2.94, "resistivity_times_mean_free_path_1e-16_ohm_m2": 19.8, "lowest_plasma_frequency_eV": 2.15, "highest_plasma_frequency_eV": 3.6, "resistivity_times_mean_free_path_along_best_axis_1e-16_ohm_m2": 12.5, "resistivity_times_mean_free_path_along_worst_axis_1e-16_ohm_m2": 32.7}, "ground_state": {"method": "r²SCAN", "program": "dft", "energy_above_hull_meV_per_atom": 0, "magnetic_order": "none"}, "notes_on_the_results": {"notes": ["The plasma frequency is 3.60 eV along a, 2.50 along b and 2.15 along c, with a root mean square of 2.82. On their own k-mesh, these sums have 0.57 states per eV and atom at the Fermi level.", "The resistivity times λ is 12.5 × 10⁻¹⁶ Ω m² along a, 24.5 along b and 32.7 along c, with a harmonic mean of 19.8."]}, "run_times": {"this_property": ["r²SCAN single point with band energies (8 atoms, 350 k-points, bands at 112 k-points): 29 s on 4 vCPUs (Intel Xeon).", "r²SCAN single point with band energies, 7 runs (8 atoms, 350 k-points): from 6 s (bands at 270 k-points) to 21 s (bands at 320 k-points) on 16 vCPUs, summing to 88 s.", "BoltzTraP2, band interpolation and Boltzmann transport, 4 runs (8 atoms): from 3 s (6 bands, 112 irreducible k-points) to 15 s (7 bands, 1,782 irreducible k-points) on 4 vCPUs (AMD EPYC), summing to 26 s.", "Together these used 27 vCPU-minutes."]}}